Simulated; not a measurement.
{"formula": "UNpSbN2", "space_group": "I4mm", "property": "plasma frequency and Fermi velocity", "method": {"name": "r²SCAN", "program": "The DFT code and BoltzTraP2 26.3.1", "known_error": "In our tests on 28 metals, its plasma frequencies missed the measured ones by 13% in the median and were mostly too high, most of all in the magnets Fe and FeSn, at 1.7 and 2.6 times the measured."}, "notes": ["BoltzTraP2 interpolated the bands from 9375 irreducible k-points. The sums over the Fermi surface are at 300 K, without spin–orbit coupling, averaged over magnetic domains. The plasma frequency is Drude's, unscreened. All electrons are taken to have one mean free path λ, which isn't calculated. Correlations that make electrons heavier are left out.", "In reality an actinide's 5f bands are much changed by spin–orbit coupling and by correlation, which are left out, so these figures are only a rough guide wherever those bands reach the Fermi level.", "These are the figures of the magnetic order that is given, and can change much with that order.", "The remaining notes are on the crystal's structure and ground state.", "A partly filled 5f shell has several states in r²SCAN, and a calculation can end in one that is up to 0.1 eV per atom above the lowest, with another gap and another ranking of the magnetic orders. In our tests, r²SCAN's volumes for metals with moments on uranium, plutonium or americium ran from 6% too small to 15% too large. In our tests against measurement, r²SCAN bound U₂N₃ too strongly, by 0.12 to 0.15 eV per atom, though it had UN's formation energy right.", "The ground state's moments on uranium and neptunium are the spins alone, without the orbital moments that spin–orbit coupling brings. The real moments on uranium and neptunium, and their order, may be quite different, and in many such metals they vanish.", "DFT can miss strong correlation in the 5f bands of uranium and neptunium, so the real states at the Fermi level may be quite different.", "r²SCAN can give a metal moments that are too large, or that the real one lacks, and can choose the wrong order."], "caution": "Some of these results are doubtful; see the notes after them.", "structure": {"cell": {"a": 3.888, "c": 12.604}, "sites": [["U", "2a", 0, 0, 0], ["Np", "2a", 0, 0, 0.318], ["Sb", "2a", 0, 0, 0.6627], ["N", "4b", 0, 0.5, 0.417]], "relaxed_in": "r²SCAN", "starting_structure": "a calculated one from the Alexandria database"}, "values": {"plasma_frequency_eV": 0.58, "rms_fermi_velocity_1e5_m_per_s": 1.88, "resistivity_times_mean_free_path_1e-16_ohm_m2": 311, "lowest_plasma_frequency_eV": 0.16, "highest_plasma_frequency_eV": 0.7, "resistivity_times_mean_free_path_along_best_axis_1e-16_ohm_m2": 214, "resistivity_times_mean_free_path_along_worst_axis_1e-16_ohm_m2": null}, "ground_state": {"method": "r²SCAN", "program": "dft", "energy_above_hull_meV_per_atom": 0, "magnetic_order": "antiferromagnetic", "kind_of_order_is_decided_in_this_method": false}, "notes_on_the_results": {"notes": ["The plasma frequency is 0.70 eV in the ab plane and 0.16 along c, with a root mean square of 0.58. On their own k-mesh, these sums have 0.069 states per eV and atom at the Fermi level.", "The resistivity times λ is 214 × 10⁻¹⁶ Ω m² in the ab plane and 3100 along c, with a harmonic mean of 311. A product of over 999 isn't given as a value, since it is only rough, and the k-mesh's noise can make it far too low.", "A plasma frequency under 0.2 eV may be mostly the k-mesh's noise.", "In this method it has few carriers, whose number rests on a slight overlap of the bands, so these figures are only rough.", "The remaining notes are on the crystal's structure and ground state.", "The magnetic order is undecided, since the states that were compared may fill their orbitals differently.", "A distortion to a lower symmetry strains the crystal by up to 0.3%, which is averaged out in the structure that is given.", "The ground state's bands, in r²SCAN, touch or overlap only slightly, and that functional can close a real gap.", "Spin–orbit coupling takes the ground state's density of states at the Fermi level from 0.10 to 0.28 per eV per atom."]}, "run_times": {"this_property": ["r²SCAN single point with band energies, 28 runs (10 atoms, 486 k-points, spin-polarised): from 77 s (bands at 320 k-points) to 9.7 min (bands at 721 k-points) on 16 vCPUs, summing to 2.1 h.", "BoltzTraP2, band interpolation and Boltzmann transport, 4 runs (10 atoms, 18 bands): from 5 s (86 irreducible k-points) to 10 s (1,228 irreducible k-points) on 4 vCPUs, summing to 25 s.", "BoltzTraP2, band interpolation and Boltzmann transport, 2 runs (10 atoms, 18 bands): 34 s (3,318 irreducible k-points) and 5.3 min (9,375 irreducible k-points) on 32 vCPUs (AMD EPYC).", "Together these used 36 vCPU-hours."]}}